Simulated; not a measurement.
{"formula": "Sr2Rh4GeBi3", "space_group": "P-4m2", "property": "electric field gradients and quadrupole couplings", "method": {"name": "r²SCAN", "program": "dft", "known_error": "In our tests on 74 crystals, none a known magnet or with a U, 83 quadrupole couplings lay typically 10% from the measured ones, but small ones can be far off, and in four salts with nearly degenerate d orbitals Fe's Mössbauer splittings were mostly 1.6 to 3 times too large."}, "notes": ["The gradients are for atoms at rest. Vzz is the tensor's principal value of largest size. A coupling is the size of eQVzz/h, for the isotope's tabulated quadrupole moment Q (Stone, IAEA, INDC(NDS)-0833, 2021, and for Bi arXiv:2503.19488). A site's number counts its element's sites in the structure's order. The gradients are calculated with harder PAW data than usual, which can change the gradients at elements other than Bi by about a tenth.", "Spin–orbit coupling is left out, which can move the gradients at and beside Bi. In our tests it moved some heavy elements' by next to nothing, and Bi's in Bi₂Se₃ by over half.", "The gradients are those of the magnetic state, whose order, uneven filling of the orbitals or slight distortion can give a site a gradient or an asymmetry that the structure's symmetry forbids. Where it makes a site's atoms differ, the largest is given. An NQR line leaves out the hyperfine field of that order, which would split it."], "caution": "Some of these results are doubtful; see the notes after them.", "structure": {"cell": {"a": 4.583, "c": 10.836}, "sites": [["Sr", "2g", 0, 0.5, 0.2572], ["Rh", "1a", 0, 0, 0], ["Rh", "1b", 0.5, 0.5, 0], ["Rh", "2g", 0, 0.5, 0.6172], ["Ge", "1c", 0.5, 0.5, 0.5], ["Bi", "1d", 0, 0, 0.5], ["Bi", "2g", 0, 0.5, 0.8667]], "relaxed_in": "r²SCAN", "starting_structure": "a guess, made by putting other elements into a known structure and scaling its cell"}, "values": {"sites": {"Sr": {"Vzz_1e21_V_per_m2": -0.46, "asymmetry": 0.13, "isotope": "87Sr", "quadrupole_coupling_size_MHz": 3.41, "highest_NQR_line_MHz": 0.568}, "Rh1": {"Vzz_1e21_V_per_m2": -1.03, "asymmetry": 0.0}, "Rh2": {"Vzz_1e21_V_per_m2": -1.04, "asymmetry": 0.0}, "Rh3": {"Vzz_1e21_V_per_m2": 3.18, "asymmetry": 0.87}, "Ge": {"Vzz_1e21_V_per_m2": -7.6, "asymmetry": 0.0, "isotope": "73Ge", "quadrupole_coupling_size_MHz": 36.0, "highest_NQR_line_MHz": 6.01}, "Bi1": {"Vzz_1e21_V_per_m2": -34.8, "asymmetry": 0.0, "Vzz_axis": "along c", "isotope": "209Bi", "quadrupole_coupling_size_MHz": 356, "highest_NQR_line_MHz": 59.3}, "Bi2": {"Vzz_1e21_V_per_m2": -6.19, "asymmetry": 0.07, "Vzz_axis": "along c (towards a neighbouring Rh)", "isotope": "209Bi", "quadrupole_coupling_size_MHz": 63.2, "highest_NQR_line_MHz": 10.5}}}, "ground_state": {"method": "r²SCAN", "program": "dft", "energy_above_hull_meV_per_atom": 96, "magnetic_order": "ferromagnetic", "kind_of_order_is_decided_in_this_method": false}, "notes_on_the_results": {"notes": ["By Löwdin's projections, Bi1's p orbital along the axis of Vzz holds 1.21 electrons, and the two across it 0.99 each on average; Bi2's p orbital along the axis of Vzz holds 1.10 electrons, and the two across it 1.12 each on average. These counts move charge from anions to cations, so they compare only between sites with like neighbours, and to about 0.03 electron. In our tests such counts followed large changes of a gradient, but not always those of about 10%.", "At Sr, Rh1, Rh2, Rh3 and Ge, a coarser mesh of k-points may change the gradient by up to a quarter, or by 0.04 × 10²¹ V/m² where it is small.", "Where the asymmetry is near 1, Vzz's sign and axis say little.", "The remaining notes are on the crystal's structure and ground state.", "The magnetic order is undecided, since the lowest states are too close to rank with confidence. DFT often gives a metal weak moments that the real one lacks, so this one's may not be real."]}, "run_times": {"this_property": ["r²SCAN single point with electric field gradients, 2 runs (10 atoms, spin-polarised, 800 eV cutoff): 2.7 min (784 k-points) and 5.8 min (1,690 k-points) on 16 vCPUs (AMD EPYC).", "r²SCAN single point (10 atoms, 512 k-points, spin-polarised): 49 s on 16 vCPUs (AMD EPYC).", "Together these used 2.5 vCPU-hours."]}}